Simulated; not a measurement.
{"formula": "YPb3", "space_group": "Pm-3m", "property": "electric field gradients and quadrupole couplings", "method": {"name": "r²SCAN", "program": "dft", "known_error": "In our tests on 74 crystals, 83 quadrupole couplings of various elements lay typically 10% from the measured ones, and within 25% four times in five, though small ones can be far off."}, "notes": ["The gradients are for atoms at rest. Vzz is the tensor's principal value of largest size.", "Spin–orbit coupling is left out, which can move the gradients at and beside Pb. In our tests it moved some heavy elements' by next to nothing, and Bi's in Bi₂Se₃ by over half.", "We haven't compared a gradient at Pb with measurement, so the known error doesn't cover it."], "caution": "The crystal's structure or ground state is in some doubt; see the notes after the results.", "values": {"sites": {"Y": {"Vzz_1e21_V_per_m2": 0.0}, "Pb": {"Vzz_1e21_V_per_m2": 36.6, "asymmetry": 0.0, "Vzz_axis": "along ⟨100⟩"}}}, "structure": {"cell": {"a": 4.86}, "sites": [["Y", "1a", 0, 0, 0], ["Pb", "3c", 0, 0.5, 0.5]], "relaxed_in": "r²SCAN", "starting_structure": "a measured one from the Crystallography Open Database"}, "ground_state": {"method": "r²SCAN", "program": "dft", "energy_above_hull_meV_per_atom": 17, "magnetic_order": "none"}, "notes_on_the_results": {"notes": ["Among the atoms of Pb, Vzz lies along 3 different directions.", "By Löwdin's projections, Pb's p orbital along the axis of Vzz holds 0.68 electrons, and the two across it 0.90 each on average. These counts move charge from anions to cations, so they compare only between sites with like neighbours, and to about 0.03 electron. In our tests such counts followed large changes of a gradient, but not always those of about 10%.", "The remaining notes are on the crystal's structure and ground state.", "Learned potentials relaxed some other structures of this formula and put them higher, and DFT didn't calculate them, so one may still be lower."]}, "run_times": {"this_property": ["r²SCAN single point with electric field gradients, 2 runs (4 atoms): 12 s (3,456 k-points) and 24 s (9,826 k-points) on 4 vCPUs (AMD EPYC).", "r²SCAN single point (4 atoms, 2,048 k-points): 9 s on 4 vCPUs (AMD EPYC).", "Together these used 3.0 vCPU-minutes."]}}